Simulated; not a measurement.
{"material": "amorphous SiO₂/largely crystalline HfO₂ with an oxide layer of 50% In and 50% Nb", "family": "dipole layers between amorphous silica and largely crystalline hafnia", "design": {"dopant": "Nb", "codopant": "In", "share": 50}, "added_cations_1e14_per_cm2": {"In": 3.63, "Nb": 3.63}, "method": "Learned potentials made this structure. NEP89 quenched the two films, and PET-MAD relaxed them, and then, with every mass set to 25 u, melted the middle of the stack at 5000 K, held it at 3200 K for 4.5 ps, cooled it to 1400 K in 9 ps and then to 100 K, and relaxed it. r²SCAN at 500 eV (PAW, Γ point, dipole correction) then relaxed it for up to 12 steps, towards 0.12 eV/Å. Atoms tagged 0 stayed where the potentials put them, and those tagged 2 moved as one body. The undoped stacks' and crystalline oxides' values were calculated beforehand in the DFT code, with the same PAW files. A threshold shift is the vacuum step of a blank, which is the same stack with a layer of HfO₂, less this stack's.", "check_against_measurements": "This method missed its check: for six elements, differences between mean shifts were 0.32 V off, where 0.25 was allowed and predicting no change gives 0.44. That supports a large change's direction, and not its size. The other quantities are unchecked. No measured shift was compared for In. No measured shift was compared for Nb.", "limits": "There is no silicon channel, gate metal or fixed charge, and the layer was put at the interface by hand. The potentials have no explicit long-range electrostatics. PET-MAD's energies favour large dipoles more than r²SCAN's do, so it probably exaggerates differences between layers. The slab's free faces can set its gap. The melt's height is fixed by an assumed volume for each oxide, which the added thickness mostly repeats.", "note": "This is one small glass. Its step scatters from glass to glass by 0.6 to 1.2 V, depending on the layer, so only the mean of many is a prediction. A state's shares are as the DFT code divides it among the atoms, and another division would give other shares.", "zero_of_the_shifts": "The blank only adds HfO₂ to HfO₂, which should shift nothing, yet its vacuum step lies 0.26 ± 0.05 V from that of the stack with no layer, for an unknown cause. So the zero of these shifts is unsure by about that much, and those from the blank were mostly more negative than the measured ones. This layer's mean shift is negative from the blank and positive from the stack with no layer, so the calculation doesn't show which way it moves a threshold.", "threshold_shift_of_all_cells_V": {"mean": -0.036, "standard_error": 0.068, "cells": 126, "mean_from_the_stack_with_no_layer": 0.229}, "r2SCAN": {"vacuum_step_hafnia_less_silica_eV": -1.243, "slab_gap_eV": 2.658, "highest_filled_state_shares": {"Si": 0.0, "O": 0.94, "Hf": 0.06, "Nb": 0.0, "In": 0.0}, "lowest_empty_state_shares": {"Si": 0.01, "O": 0.46, "Hf": 0.05, "Nb": 0.19, "In": 0.28}, "threshold_shift_V": -0.237, "largest_force_left_eV_per_angstrom": 0.11, "dopants": {"In": {"effective_coordination_number": 4.75, "oxygen_bond_angstrom": 2.117, "share_of_its_oxygens_on_Si": 0.21, "share_of_its_oxygens_on_Hf": 0.53}, "Nb": {"effective_coordination_number": 4.76, "oxygen_bond_angstrom": 1.924, "share_of_its_oxygens_on_Si": 0.21, "share_of_its_oxygens_on_Hf": 0.47}}, "Si_O_Si_bridges": 44, "oxygens_on_one_Si": 8, "O_O_bonds": 0}, "structure_from_the_learned_potentials": {"cell_angstrom": [10.5, 10.5, 29.0], "elements": "Si O Si O O O O O O Si O O Si O O O Si O O O Si O O O Si O O O O O Si O Si Si Si Si Si Si O O O O O Si Si O O O Si O O Si O Si Si O O Si O Si O O O O Si O O O O O Si O O Hf O O O O O O O O Hf Hf O Hf O O Hf O O O O O O O O O Hf Hf Hf Hf Hf Hf Hf O Hf O O O O O Hf Hf Hf Hf O O O Hf O O O Hf O O O Hf O O O O O Hf Hf O O O O Hf O Hf O O Nb O O O In O In O O O O O Nb O O O O O In O Nb O Nb In", "tags": "001010011000010001111111000001010000111000110110110101100110010001101110211221221112112121212112221212111221111211212211222211222212122112121221111111111111111111111111", "positions_angstrom": [[4.132, 8.754, 5.738], [2.688, 8.373, 5.036], [10.058, 9.53, 11.372], [7.721, 10.191, 6.099], [4.945, 7.274, 14.981], [3.812, 10.216, 6.346], [1.936, 1.716, 5.856], [7.197, 4.115, 9.919], [5.815, 8.82, 11.285], [5.612, 3.394, 6.45], [0.353, 2.418, 7.946], [10.269, 0.332, 6.452], [8.254, 7.881, 8.273], [9.65, 2.788, 10.128], [8.756, 3.938, 7.708], [3.432, 5.638, 8.156], [9.342, 2.672, 8.539], [2.696, 0.672, 13.341], [3.37, 8.806, 12.27], [4.863, 4.791, 10.453], [4.361, 7.981, 11.281], [4.629, 2.309, 10.06], [8.486, 9.582, 11.885], [1.343, 6.295, 9.71], [0.407, 1.832, 6.408], [3.043, 1.366, 8.125], [9.001, 9.326, 8.256], [4.945, 4.82, 6.026], [0.233, 7.231, 5.357], [9.447, 5.497, 10.693], [9.237, 6.753, 5.796], [3.595, 7.707, 9.821], [8.638, 3.799, 6.081], [2.546, 6.866, 8.781], [3.883, 5.871, 6.601], [1.753, 7.31, 5.883], [0.253, 6.468, 10.915], [6.384, 8.044, 15.099], [7.482, 6.954, 15.552], [9.83, 2.774, 5.58], [2.514, 5.866, 5.706], [5.71, 3.415, 8.054], [2.984, 0.252, 10.679], [2.464, 10.112, 12.106], [7.04, 8.724, 5.88], [5.257, 4.067, 13.0], [0.894, 9.666, 12.333], [8.46, 1.379, 8.061], [5.601, 3.618, 9.63], [10.351, 0.378, 10.47], [4.424, 7.41, 6.626], [7.853, 5.587, 10.429], [5.634, 8.903, 5.076], [5.418, 5.267, 11.928], [0.352, 1.919, 10.823], [9.16, 6.843, 7.419], [8.917, 5.226, 5.368], [3.157, 1.603, 9.749], [7.731, 6.983, 9.541], [3.354, 1.25, 6.557], [6.888, 8.104, 7.401], [6.977, 5.788, 11.79], [7.098, 3.296, 5.784], [4.581, 2.198, 6.045], [8.854, 0.055, 7.211], [5.682, 0.064, 18.249], [6.8, 8.785, 13.742], [1.863, 7.658, 7.503], [4.544, 6.609, 12.147], [10.238, 8.033, 10.754], [6.875, 9.593, 12.319], [8.114, 7.74, 5.133], [9.196, 1.586, 23.91], [7.07, 1.545, 18.635], [7.953, 5.427, 20.164], [6.387, 1.583, 23.96], [9.197, 5.088, 23.908], [8.115, 1.342, 20.234], [1.457, 3.334, 22.148], [3.952, 8.584, 23.911], [5.569, 6.929, 18.167], [1.019, 3.425, 17.874], [1.78, 8.688, 18.436], [10.491, 10.332, 23.537], [8.283, 10.179, 18.192], [4.44, 3.302, 19.869], [3.947, 1.59, 23.906], [4.17, 4.942, 16.546], [7.824, 1.585, 22.437], [3.563, 2.759, 18.111], [3.988, 6.834, 21.951], [3.043, 10.407, 18.39], [9.203, 8.586, 23.91], [0.181, 6.69, 17.884], [0.01, 0.544, 14.816], [3.944, 5.088, 23.912], [6.386, 5.084, 23.961], [3.982, 3.341, 21.951], [6.858, 5.309, 18.565], [5.241, 6.835, 23.537], [6.757, 8.688, 18.536], [2.576, 5.086, 22.435], [1.703, 1.606, 18.503], [9.43, 6.897, 19.849], [4.207, 6.834, 19.823], [6.707, 3.335, 22.147], [10.494, 6.835, 23.532], [2.338, 1.398, 16.129], [6.268, 3.363, 18.4], [5.526, 1.62, 20.161], [0.349, 1.358, 19.901], [9.233, 3.334, 21.953], [1.376, 5.14, 18.752], [3.607, 3.043, 16.088], [7.824, 5.085, 22.436], [4.335, 10.484, 19.946], [9.236, 10.333, 21.953], [1.138, 5.085, 23.958], [8.137, 7.142, 18.148], [9.61, 10.373, 19.886], [1.137, 1.584, 23.964], [6.393, 8.586, 23.962], [6.71, 10.334, 22.145], [5.236, 3.335, 23.535], [9.85, 5.498, 15.221], [7.607, 3.209, 14.617], [6.712, 6.836, 22.15], [5.244, 10.333, 23.535], [1.46, 10.335, 22.148], [3.987, 10.332, 21.954], [8.034, 8.601, 20.261], [9.237, 6.836, 21.95], [2.792, 6.736, 18.231], [2.579, 8.586, 22.437], [2.573, 1.585, 22.438], [2.936, 1.644, 20.285], [0.178, 8.579, 19.784], [1.463, 6.837, 22.143], [2.438, 3.438, 14.456], [10.487, 3.334, 23.537], [10.498, 3.158, 14.898], [7.829, 8.585, 22.438], [1.144, 8.583, 23.96], [2.82, 8.538, 20.189], [3.616, 6.732, 16.196], [0.571, 10.326, 17.89], [3.11, 8.642, 16.637], [5.335, 8.648, 19.984], [1.055, 5.025, 14.022], [8.572, 1.95, 16.954], [9.526, 10.482, 16.501], [2.171, 6.324, 15.242], [8.329, 4.791, 17.136], [5.339, 5.146, 19.989], [2.87, 4.984, 20.168], [9.7, 8.476, 15.962], [1.281, 1.686, 14.208], [5.016, 1.725, 15.475], [0.899, 6.07, 12.33], [0.503, 2.113, 12.449], [6.169, 9.122, 16.32], [6.416, 0.624, 12.568], [4.272, 10.393, 16.472], [1.806, 2.395, 10.228], [8.891, 3.493, 15.833], [0.16, 5.378, 20.167], [9.213, 6.797, 16.41], [6.012, 2.277, 13.616]]}, "structure_after_r2SCAN": {"cell_angstrom": [10.5, 10.5, 29.0], "elements": "Si O Si O O O O O O Si O O Si O O O Si O O O Si O O O Si O O O O O Si O Si Si Si Si Si Si O O O O O Si Si O O O Si O O Si O Si Si O O Si O Si O O O O Si O O O O O Si O O Hf O O O O O O O O Hf Hf O Hf O O Hf O O O O O O O O O Hf Hf Hf Hf Hf Hf Hf O Hf O O O O O Hf Hf Hf Hf O O O Hf O O O Hf O O O Hf O O O O O Hf Hf O O O O Hf O Hf O O Nb O O O In O In O O O O O Nb O O O O O In O Nb O Nb In", "tags": "001010011000010001111111000001010000111000110110110101100110010001101110211221221112112121212112221212111221111211212211222211222212122112121221111111111111111111111111", "positions_angstrom": [[4.132, 8.754, 5.738], [2.688, 8.373, 5.036], [10.065, 9.66, 11.111], [7.721, 10.191, 6.099], [4.63, 7.795, 14.546], [3.812, 10.216, 6.346], [1.936, 1.716, 5.856], [7.204, 4.137, 9.943], [5.754, 9.028, 10.976], [5.612, 3.394, 6.45], [0.353, 2.418, 7.946], [10.269, 0.332, 6.452], [8.254, 7.881, 8.273], [9.644, 2.883, 10.103], [8.756, 3.938, 7.708], [3.432, 5.638, 8.156], [9.342, 2.672, 8.539], [2.627, 0.717, 13.342], [3.362, 8.944, 12.167], [4.882, 4.914, 10.366], [4.339, 8.157, 11.138], [4.639, 2.404, 10.08], [8.466, 9.753, 11.524], [1.324, 6.269, 9.649], [0.407, 1.832, 6.408], [3.043, 1.366, 8.125], [9.001, 9.326, 8.256], [4.945, 4.82, 6.026], [0.233, 7.231, 5.357], [9.447, 5.588, 10.701], [9.237, 6.753, 5.796], [3.538, 7.806, 9.734], [8.638, 3.799, 6.081], [2.546, 6.866, 8.781], [3.883, 5.871, 6.601], [1.753, 7.31, 5.883], [0.222, 6.622, 10.788], [6.142, 8.382, 14.69], [7.081, 7.157, 15.142], [9.83, 2.774, 5.58], [2.514, 5.866, 5.706], [5.71, 3.415, 8.054], [2.928, 0.413, 10.672], [2.401, 10.217, 12.062], [7.04, 8.724, 5.88], [5.087, 4.278, 12.951], [0.83, 9.747, 12.17], [8.46, 1.379, 8.061], [5.613, 3.688, 9.615], [10.474, 0.501, 10.245], [4.424, 7.41, 6.626], [7.851, 5.622, 10.434], [5.634, 8.903, 5.076], [5.378, 5.427, 11.847], [0.431, 2.042, 10.652], [9.16, 6.843, 7.419], [8.917, 5.226, 5.368], [3.176, 1.716, 9.715], [7.703, 6.995, 9.531], [3.354, 1.25, 6.557], [6.888, 8.104, 7.401], [6.969, 5.838, 11.783], [7.098, 3.296, 5.784], [4.581, 2.198, 6.045], [8.854, 0.055, 7.211], [5.354, 0.5, 17.732], [6.744, 9.049, 13.372], [1.863, 7.658, 7.503], [4.581, 6.807, 12.002], [10.225, 8.166, 10.474], [6.856, 9.818, 11.949], [8.114, 7.74, 5.133], [8.863, 2.065, 23.377], [6.739, 1.994, 18.106], [7.584, 5.875, 19.586], [6.054, 2.062, 23.428], [8.864, 5.567, 23.375], [7.79, 1.804, 19.698], [1.124, 3.814, 21.616], [3.619, 9.063, 23.378], [5.152, 7.422, 17.6], [0.487, 3.824, 17.438], [1.492, 9.193, 17.917], [10.158, 10.812, 23.004], [7.949, 10.598, 17.706], [4.105, 3.792, 19.355], [3.614, 2.07, 23.373], [4.279, 5.403, 16.056], [7.491, 2.064, 21.905], [3.116, 3.477, 17.596], [3.655, 7.313, 21.419], [2.726, 10.872, 17.905], [8.87, 9.065, 23.378], [-0.223, 6.99, 17.353], [-0.159, 0.891, 14.503], [3.611, 5.567, 23.379], [6.053, 5.563, 23.429], [3.649, 3.82, 21.419], [6.481, 5.756, 17.971], [4.908, 7.314, 23.004], [6.43, 9.129, 18.032], [2.242, 5.565, 21.903], [1.373, 2.08, 17.996], [9.078, 7.32, 19.313], [3.854, 7.302, 19.326], [6.374, 3.814, 21.615], [10.161, 7.314, 23.0], [2.286, 1.822, 15.775], [5.897, 3.797, 17.837], [5.19, 2.095, 19.618], [0.057, 1.738, 19.404], [8.9, 3.813, 21.421], [1.014, 5.54, 18.254], [3.64, 3.543, 15.62], [7.491, 5.564, 21.904], [4.023, 10.946, 19.431], [8.903, 10.812, 21.42], [0.804, 5.564, 23.426], [7.77, 7.571, 17.623], [9.273, 10.807, 19.378], [0.804, 2.063, 23.432], [6.06, 9.065, 23.43], [6.377, 10.813, 21.612], [4.903, 3.814, 23.002], [9.565, 5.806, 14.739], [7.619, 3.454, 14.099], [6.379, 7.315, 21.618], [4.911, 10.812, 23.003], [1.127, 10.814, 21.616], [3.654, 10.811, 21.421], [7.713, 9.047, 19.749], [8.904, 7.315, 21.418], [2.439, 7.169, 17.771], [2.246, 9.065, 21.904], [2.24, 2.064, 21.905], [2.623, 2.149, 19.737], [-0.17, 9.008, 19.174], [1.13, 7.316, 21.61], [2.376, 3.766, 14.096], [10.154, 3.813, 23.004], [10.447, 3.481, 14.645], [7.495, 9.064, 21.906], [0.81, 9.062, 23.427], [2.484, 9.023, 19.684], [3.464, 7.134, 15.873], [0.28, 10.784, 17.318], [2.864, 9.062, 16.188], [5.007, 9.101, 19.48], [0.909, 5.28, 13.799], [8.27, 2.331, 16.524], [9.146, 10.797, 16.014], [1.97, 6.525, 15.103], [8.028, 5.161, 16.648], [5.004, 5.628, 19.426], [2.531, 5.461, 19.686], [9.268, 8.814, 15.411], [1.224, 1.955, 14.04], [4.941, 2.066, 15.103], [0.887, 6.474, 12.226], [0.581, 2.253, 12.247], [6.005, 9.521, 15.858], [6.45, 0.868, 12.163], [4.006, 10.78, 15.924], [1.86, 2.6, 10.088], [8.744, 3.838, 15.441], [-0.156, 5.844, 19.687], [8.876, 7.113, 15.9], [5.978, 2.465, 13.26]]}, "run_times": ["melt and quench of 2 cells with the learned potential PET-MAD, 64 runs (168 atoms): 4,223 to 6,777 s each on 4 vCPUs (AMD EPYC).", "r²SCAN relaxation, 127 runs (168 atoms): 143 to 1,041 s each on 16 vCPUs (AMD EPYC, Intel Xeon).", "HSE06 single point, 4 runs (168 atoms): 606 to 761 s each on 16 vCPUs (AMD EPYC, Intel Xeon)."]}